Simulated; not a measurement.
{"formula": "EuAgBi", "space_group": "P6_3/mmc", "property": "band gap", "method": {"name": "HSE06, without phonons or spin–orbit coupling", "program": "dft", "known_error": "In our tests HSE06 closed several narrow gaps, of up to 0.3 eV, and an optical one of 0.75 eV. A zero can also be false where the real crystal has a lower symmetry."}, "notes": ["The run keeps the crystal's symmetry, so it could miss a gap that needs orbitals or charges to order.", "The remaining notes are on the crystal's structure and ground state.", "A real form can lie above another if it is made at high pressure or temperature. DFT can also misrank two forms, as r²SCAN puts rutile above anatase, and hcp Co above bcc.", "r²SCAN can make the volume of a compound of divalent Eu 5% too small."], "caution": "The crystal's structure or ground state is in some doubt; see the notes after the results.", "structure": {"cell": {"a": 4.874, "c": 8.095}, "sites": [["Eu", "2a", 0, 0, 0], ["Ag", "2c", "1/3", "2/3", 0.25], ["Bi", "2d", "1/3", "2/3", 0.75]], "relaxed_in": "r²SCAN+rVV10", "starting_structure": "a measured one from the Crystallography Open Database"}, "values": {"band_gap_eV": 0.0}, "ground_state": {"method": "r²SCAN+rVV10", "program": "dft", "energy_above_hull_meV_per_atom": 16, "band_gap_eV": 0.0, "band_gap_with_spin_orbit_eV": 0.0, "magnetic_order": "ferromagnetic"}, "notes_on_the_results": {"notes": ["The valence and conduction bands overlap, by at least 0.66 eV.", "Neither spin has a gap at the Fermi level in HSE06.", "The remaining notes are on the crystal's structure and ground state.", "The crystal lies 16 meV per atom above another structure of this formula, one built by analogy with a form of CaAgBi, in space group P6_3mc.", "r²SCAN puts europium's filled 4f states too high, which often closes a gap, and then makes its magnetic order unreliable. In that functional the crystal's electrons nearly fill whole bands, so the real one may well be a semiconductor.", "Spin–orbit coupling takes the ground state's density of states at the Fermi level from 0.16 to 0.28 per eV per atom.", "r²SCAN+rVV10 can choose the wrong magnetic order in a metal."]}, "run_times": {"this_property": ["HSE06 single point with band energies, 2 runs (6 atoms, 144 k-points, bands at 7 k-points, spin-polarised): 3.1 to 4.0 min each on 16 vCPUs (AMD EPYC).", "PBEsol+U single point, 2 runs (6 atoms, 18 k-points, spin-polarised): 5 s each on 4 vCPUs (AMD EPYC).", "PBEsol+U search for the lowest filling of the orbitals (6 atoms, 18 k-points, spin-polarised, light settings): 9 s on 4 vCPUs (AMD EPYC).", "Together these used 1.9 vCPU-hours."]}}